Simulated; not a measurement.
{"material": "PtGe₂ on ZnO(10-10)", "family": "contacts to zinc oxide and gallium oxide", "design": {"semiconductor": "ZnO", "face": "(10-10)", "contact": "PtGe2"}, "name": "PtGe₂ on ZnO(10-10)", "semiconductor": "ZnO", "semiconductor_face": "(10-10)", "contact": "PtGe2", "contact_structure": "CaCl₂ type", "contact_space_group": "Pnnm", "spin": "none, so any magnetic order is left out", "terminating_element": null, "segregated_element": null, "method": "Periodic cells of alternating semiconductor and contact, each with two interfaces and its own orientation of the contact, which takes the strain. The learned potential PET-MAD chose each cell's endings and arrangement. Our DFT code then relaxed all but the semiconductor's middle in r²SCAN (PAW, 480 eV). A barrier joins r²SCAN's Fermi level to the bulk's HSE06 band edges through the electrostatic potential in that middle, with spin–orbit coupling in the valence edge. It and the interface energy are means of the cell's two interfaces. The interface energy is against the bulk semiconductor and the strained contact, whose strain energy is the learned potential's, at the chemical potentials given, which are in the middle of any range that is left free, and against the pure element for any added atoms. That with no reservoir has each cell at the potentials that favour it least, of those that the two crystals allow. A relaxation has settled once its forces are under 0.12 eV/Å and the next step promises under 0.03 eV, or once they are under 0.35 eV/Å and two steps have gained under 0.03 eV.", "check_against_measurements": {"summary": "This method failed its comparison with measurements on such contacts. Against published electron barriers of 28 contacts on ZnO and β-Ga₂O₃, it was 0.57 eV off (root mean square), and 0.28 eV too low on average. The difference between two contacts was 0.75 eV off, which is worse than the 0.25 eV of predicting none, as it makes barriers vary with the metal far more than measured ones do. Compounds and interface energies are unchecked. That comparison came before the search was made to favour stoichiometric faces, and a rerun of most of its cases was still worse than predicting none. The calculated gaps of ZnO and β-Ga₂O₃ are only 2.50 and 4.19 eV, against a measured 3.35 (as quoted in Allen's thesis, University of Canterbury, 2008) and 4.88 (as quoted by Mock et al., Physical Review B 96, 245205, 2017), so hole barriers are probably too low. So these values are this method's, and aren't known to be a real contact's.", "properties": {}}, "notes": ["with one cell, the barrier is that of the arrangement found, and another search could give a different one", "every interface is clean and at 0 K; the search lets the outer 3 to 4 Å of each crystal mix, which for a reactive metal can take up most or all of the contact, as that may be only 11 Å thick", "the search is short and can miss the lowest arrangement, and the barriers have no image lowering or band bending", "the k-mesh is shifted to leave out the zone's centre, so states at a band's very edge aren't sampled; a negative barrier means that the Fermi level lies in the band, and its size is rough", "VASP supplied the band edges' small steps from the k-mesh to the true extrema, and the spin–orbit shift", "in choosing the cells, any more or less O than a stoichiometric face has was priced at whichever end of the semiconductor's range of chemical potentials favours it least"], "caution": "Some of these results are doubtful; see the notes after them.", "electron_barrier_eV": 0.22, "hole_barrier_eV": 2.28, "hse06_band_gap_eV": 2.5, "interface_energy_J_per_m2": 1.14, "interface_energy_with_no_reservoir_J_per_m2": 1.26, "values_are": "means over the cells", "cells_without_a_result": 0, "barrier_standard_error_eV": 0.34, "barrier_standard_error_is": "from the difference between a cell's two interfaces", "chemical_potentials_against_the_elements_eV": {"Zn": -1.64, "O": -1.64, "Pt": -0.49, "Ge": -0.24}, "cells": [{"contact_face": "(010)", "contact_strains_percent": [4.6, -5.3], "area_angstrom2": 33.8, "formula": "Ge18O32Pt10Zn32", "electron_barrier_eV": 0.22, "hole_barrier_eV": 2.28, "interface_energy_J_per_m2": 1.14, "rough_electron_barriers_at_the_semiconductors_upper_and_lower_faces_from_the_field_in_its_middle_eV": [-0.13, 0.56], "k_mesh": [6, 6, 1], "largest_force_eV_per_angstrom": 0.054, "relaxation_settled": true, "thickest_mixed_layer_angstrom": 0.0, "contact_atoms": 28, "contact_atoms_over_3.6_angstrom_from_the_semiconductors": 18, "structure_from_the_learned_potential": {"lattice_angstrom": [[3.239, 5.226, 0.0], [-3.239, 5.226, 0.0], [-2.432, -1.215, 37.263]], "species": ["Ge", "Ge", "Pt", "Pt", "Ge", "Zn", "Zn", "O", "O", "O", "O", "Zn", "Zn", "Zn", "Zn", "O", "O", "O", "O", "Zn", "Zn", "Zn", "O", "Zn", "O", "Zn", "O", "Zn", "O", "Zn", "O", "Zn", "O", "Zn", "O", "Zn", "O", "Zn", "O", "Zn", "O", "Zn", "O", "Zn", "O", "Zn", "O", "Zn", "O", "Zn", "O", "Zn", "O", "Zn", "Zn", "O", "O", "O", "Zn", "O", "Zn", "Zn", "O", "O", "Zn", "O", "O", "Zn", "Zn", "Ge", "Pt", "Pt", "Ge", "Ge", "Ge", "Ge", "Pt", "Pt", "Ge", "Ge", "Ge", "Ge", "Pt", "Pt", "Ge", "Ge", "Ge", "Ge", "Pt", "Pt", "Ge", "Ge"], "cartesian_positions_angstrom": [[-1.224, 4.39, -12.778], [0.98, 7.365, -12.745], [1.129, 4.88, -13.026], [0.264, 0.902, -12.464], [1.811, 2.731, -12.006], [1.604, 5.298, -10.425], [-1.68, 5.207, -10.214], [-1.616, 3.278, -10.181], [1.657, 3.227, -10.203], [-0.003, 5.844, -9.392], [-0.073, 0.631, -9.332], [-0.044, 2.613, -9.321], [0.079, 7.816, -9.274], [0.004, 5.218, -7.487], [-0.022, 10.438, -7.446], [0.015, 3.24, -7.458], [-0.003, 8.462, -7.434], [-1.621, 5.842, -6.559], [1.604, 5.862, -6.541], [-1.622, 7.823, -6.517], [1.632, 7.844, -6.518], [1.617, 5.231, -4.663], [1.619, 3.251, -4.666], [-1.618, 5.235, -4.668], [-1.617, 3.255, -4.664], [0.0, 2.62, -3.74], [0.0, 0.64, -3.74], [0.0, 7.846, -3.74], [0.0, 5.866, -3.74], [0.0, 0.008, -1.87], [0.0, 8.479, -1.87], [0.0, 5.233, -1.87], [0.0, 3.253, -1.87], [1.619, 2.62, -0.935], [-1.619, 5.866, -0.935], [-1.619, 2.62, -0.935], [1.619, 5.866, -0.935], [-1.619, 5.233, 0.935], [-1.619, 3.253, 0.935], [1.619, 5.233, 0.935], [1.619, 3.253, 0.935], [0.0, 7.846, 1.87], [0.0, 5.866, 1.87], [0.0, 2.62, 1.87], [0.0, 0.64, 1.87], [0.0, 5.233, 3.74], [0.0, 3.253, 3.74], [0.0, 0.008, 3.74], [0.0, 8.479, 3.74], [-1.624, 2.617, 4.659], [1.629, 5.861, 4.678], [1.624, 2.629, 4.67], [-1.628, 5.873, 4.664], [-1.651, 5.213, 6.497], [1.656, 5.218, 6.524], [-1.628, 3.235, 6.546], [1.619, 3.239, 6.563], [-0.007, 5.926, 7.327], [-0.011, 2.518, 7.404], [0.018, 0.55, 7.578], [0.004, 7.906, 7.554], [-0.035, 5.062, 9.001], [-0.059, 3.133, 9.272], [-0.003, 8.514, 9.457], [-3.209, 5.258, 9.519], [1.433, 5.805, 10.173], [-1.356, 5.882, 10.34], [1.575, 2.68, 10.371], [-1.614, 2.656, 10.469], [0.137, 5.615, 11.608], [0.145, 3.33, 12.414], [0.934, 7.428, 13.004], [-0.844, 9.076, 13.026], [-0.038, 0.995, 13.328], [-1.071, 3.764, 14.658], [0.214, 6.157, 14.953], [-2.182, 5.869, 15.572], [-0.284, 8.523, 15.506], [0.533, 2.908, 16.35], [2.02, 5.408, 16.456], [-1.254, 5.473, 17.9], [0.524, 8.093, 17.828], [-0.344, 3.267, 18.678], [1.141, 5.842, 18.736], [2.047, 3.626, 19.492], [0.297, 1.015, 19.582], [-1.305, 3.742, 20.918], [0.194, 6.253, 20.997], [-2.147, 5.879, 21.981], [-0.342, 8.518, 21.83], [0.436, 2.993, 22.518], [1.947, 5.525, 22.565]]}, "structure_relaxed_in_r2scan": {"lattice_angstrom": [[3.239, 5.226, 0.0], [-3.239, 5.226, 0.0], [-2.582, -1.359, 37.372]], "species": ["Ge", "Ge", "Pt", "Pt", "Ge", "Zn", "Zn", "O", "O", "O", "O", "Zn", "Zn", "Zn", "Zn", "O", "O", "O", "O", "Zn", "Zn", "Zn", "O", "Zn", "O", "Zn", "O", "Zn", "O", "Zn", "O", "Zn", "O", "Zn", "O", "Zn", "O", "Zn", "O", "Zn", "O", "Zn", "O", "Zn", "O", "Zn", "O", "Zn", "O", "Zn", "O", "Zn", "O", "Zn", "Zn", "O", "O", "O", "Zn", "O", "Zn", "Zn", "O", "O", "Zn", "O", "O", "Zn", "Zn", "Ge", "Pt", "Pt", "Ge", "Ge", "Ge", "Ge", "Pt", "Pt", "Ge", "Ge", "Ge", "Ge", "Pt", "Pt", "Ge", "Ge", "Ge", "Ge", "Pt", "Pt", "Ge", "Ge"], "cartesian_positions_angstrom": [[-1.112, 4.363, -12.87], [0.947, 7.405, -12.685], [1.203, 4.942, -13.001], [0.346, 0.85, -12.548], [1.803, 2.751, -11.988], [1.618, 5.328, -10.432], [-1.726, 5.252, -10.267], [-1.638, 3.322, -10.156], [1.65, 3.243, -10.192], [-0.024, 5.851, -9.412], [-0.09, 0.657, -9.294], [-0.058, 2.636, -9.326], [0.068, 7.824, -9.262], [-0.007, 5.23, -7.52], [-0.032, 10.441, -7.452], [0.006, 3.256, -7.445], [-0.014, 8.468, -7.41], [-1.627, 5.848, -6.556], [1.588, 5.868, -6.538], [-1.636, 7.825, -6.518], [1.627, 7.848, -6.521], [1.615, 5.231, -4.676], [1.618, 3.253, -4.654], [-1.617, 5.234, -4.681], [-1.618, 3.257, -4.653], [0.0, 2.62, -3.74], [0.0, 0.64, -3.74], [0.0, 7.846, -3.74], [0.0, 5.866, -3.74], [0.0, 0.008, -1.87], [0.0, 8.479, -1.87], [0.0, 5.233, -1.87], [0.0, 3.253, -1.87], [1.619, 2.62, -0.935], [-1.619, 5.866, -0.935], [-1.619, 2.62, -0.935], [1.619, 5.866, -0.935], [-1.619, 5.233, 0.935], [-1.619, 3.253, 0.935], [1.619, 5.233, 0.935], [1.619, 3.253, 0.935], [0.0, 7.846, 1.87], [0.0, 5.866, 1.87], [0.0, 2.62, 1.87], [0.0, 0.64, 1.87], [0.0, 5.233, 3.74], [0.0, 3.253, 3.74], [0.0, 0.008, 3.74], [0.0, 8.479, 3.74], [-1.625, 2.614, 4.667], [1.63, 5.86, 4.672], [1.625, 2.626, 4.676], [-1.629, 5.871, 4.658], [-1.651, 5.206, 6.5], [1.658, 5.214, 6.529], [-1.625, 3.231, 6.544], [1.619, 3.238, 6.558], [-0.007, 5.923, 7.314], [-0.006, 2.507, 7.409], [0.019, 0.546, 7.572], [0.002, 7.9, 7.565], [-0.033, 5.055, 8.996], [-0.044, 3.129, 9.262], [0.002, 8.526, 9.443], [-3.209, 5.267, 9.542], [1.418, 5.812, 10.156], [-1.348, 5.901, 10.312], [1.586, 2.703, 10.392], [-1.602, 2.673, 10.458], [0.127, 5.638, 11.603], [0.115, 3.352, 12.418], [0.933, 7.473, 12.948], [-0.886, 9.101, 13.058], [0.021, 0.972, 13.268], [-1.103, 3.752, 14.677], [0.237, 6.239, 14.942], [-2.145, 5.878, 15.56], [-0.314, 8.576, 15.538], [0.52, 2.908, 16.363], [2.023, 5.49, 16.467], [-1.29, 5.458, 17.918], [0.547, 8.146, 17.846], [-0.288, 3.278, 18.697], [1.081, 5.904, 18.748], [2.073, 3.699, 19.539], [0.243, 1.051, 19.62], [-1.244, 3.788, 20.97], [0.166, 6.23, 21.019], [-2.23, 5.958, 22.004], [-0.262, 8.46, 21.877], [0.41, 3.05, 22.644], [1.916, 5.429, 22.622]]}}], "notes_on_the_results": {"notes": ["at electron barriers under 0.37 eV the Fermi level is inside r²SCAN's own conduction band, whose electrons may hold the barrier up", "the search could add or remove atoms at the chemical potentials given, as if from a reservoir, and the interface energy includes what that gained; had the two crystals been their only source, with pure elements left over, the same cells would give 1.26 J/m², or less if those elements reacted in turn"]}, "run_times": ["structure search with the learned potential PET-MAD (92 atoms): 410 s on 16 vCPUs (AMD EPYC).", "r²SCAN relaxation in our DFT code (92 atoms): 134 s on 16 vCPUs (Intel Xeon).", "r²SCAN single point in our DFT code (92 atoms): 759 s on 16 vCPUs (Intel Xeon)."]}